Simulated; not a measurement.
{"formula": "VI2·2H2O", "space_group": "P-1", "property": "refractive index and optical absorption", "method": {"name": "r²SCAN+U+rVV10 by independent particles, moved to HSE06's gap, without excitons, local fields, phonons or spin–orbit coupling", "program": "dft", "known_error": "We have no test on magnets, and in our tests on 54 other crystals with direct gaps over 1.2 eV, it missed the refractive index measured below the gap by 3% on average."}, "notes": ["In a magnet one shift for all transitions is crude, and those within an ion's own shell, which colour many such crystals, are missing. Local fields would lower the index and the absorption most for light polarised perpendicular to its chains. If p, d or f levels of I form a band edge, spin–orbit coupling mixes them, which can brighten a weak or forbidden transition, though not one that parity forbids, and can shrink the spread between polarisations.", "The onsets share the error of HSE06's gap. In our tests on seven magnetic oxides of Ti or V, HSE06's gap was 0.9 to 2.2 eV wider than the measured one.", "The remaining notes are on the crystal's structure and ground state.", "In our tests on oxides, the gap in r²SCAN with a U missed measured ones by 0.5 eV on average, and was about as often too wide as too narrow.", "r²SCAN+U+rVV10 can choose the wrong magnetic order, or give one to a crystal that really has none."], "caution": "The crystal's structure or ground state is in some doubt; see the notes after the results.", "structure": {"cell": {"a": 4.129, "b": 5.853, "c": 6.612, "alpha": 99.36, "beta": 104.59, "gamma": 93.05}, "sites": [["V", "1a", 0, 0, 0], ["O", "2i", 0.0608, 0.7183, 0.1685], ["H", "2i", 0.1221, 0.4015, 0.8502], ["H", "2i", 0.1687, 0.7521, 0.3206], ["I", "2i", 0.3781, 0.7732, 0.7278]], "relaxed_in": "r²SCAN+U+rVV10 (U = 1 eV on V)", "starting_structure": "a calculated one from the Alexandria database"}, "values": {"refractive_index_at_long_wavelengths": 1.86, "electronic_permittivity": 3.45, "refractive_index_at_589_nm": 1.9, "refractive_index_at_589_nm_by_polarisation": {"at 22° from b": 1.8, "at 35° from c": 1.94, "at 46° from a": 1.96}, "birefringence_at_long_wavelengths": 0.145, "birefringence_at_589_nm": 0.162, "abbe_number": 28, "onset_of_direct_absorption_at_1_per_μm_eV": 4.08, "onset_above_band_gap_eV": 0.4, "onset_of_direct_absorption_at_10_per_μm_eV": 5.41, "direct_absorption_at_589_nm_per_μm": 0, "efficiency_of_an_ideal_solar_cell_0.5_μm_thick_by_direct_absorption_percent": 0.0}, "ground_state": {"method": "r²SCAN+U+rVV10", "program": "dft", "energy_above_hull_meV_per_atom": 0, "magnetic_order": "antiferromagnetic", "kind_of_order_is_decided_in_this_method": false}, "notes_on_the_results": {"notes": ["Every transition is moved up by 1.05 eV, which makes the least direct gap 3.84 eV, as in HSE06. The band gap in HSE06 is 3.69 eV, and without phonons nothing is absorbed between the two.", "The transition across r²SCAN+U+rVV10's least direct gap is forbidden or nearly so: its Kane energy 2|p|²/m is under 0.01 eV. The first transition at that point whose mean Kane energy is 1 eV or more lies 2.72 eV higher.", "Some polarisation reaches 1 per μm at 4.06 eV, and each has done so by 4.76 eV. But they don't all reach it at once until 5.08 eV.", "Up to 11 eV, the mean ε₂, smoothed by 0.1 eV, has peaks of 0.21 at 4.2 eV, 4.7 at 7.4 eV and 4.6 at 8.5 eV.", "The remaining notes are on the crystal's structure and ground state.", "The crystal's relaxation began in space group C2/m with 9 atoms in the primitive cell, and didn't keep that symmetry.", "The magnetic order is undecided, since the lowest states are too close to rank with confidence.", "The pattern of the opposed spins is in doubt, since the order that was lowest in rougher runs seems to lack a change of structure by which the ground state gained. The gap depends on the order: in r²SCAN+U+rVV10 and on the same k-points, another state, with a net moment of 3.0 μB per formula unit, has a gap that is 0.11 eV narrower."]}, "run_times": {"this_property": ["HSE06 single point with band energies (18 atoms, 30 k-points, bands at 11 k-points, spin-polarised): 32 s on 16 vCPUs (AMD EPYC).", "r²SCAN+U+rVV10 single point with independent-particle optics (18 atoms, 140 k-points, 70-point k-mesh for the optics, 135 bands, k·p interpolation between the k-points, spin-polarised): 58 s on 16 vCPUs (AMD EPYC).", "r²SCAN+U+rVV10 single point with independent-particle optics (18 atoms, 140 k-points, 1 k-point for the optics, 41 empty bands, spin-polarised): 45 s on 16 vCPUs (AMD EPYC).", "Together these used 36 vCPU-minutes."]}}